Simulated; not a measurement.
{"property": "binding of a point defect to a dislocation", "host": "Si", "host_structure": "diamond-cubic", "dislocation": "Lomer edge dislocation", "burgers_vector": "1/2⟨110⟩, 3.85 Å long", "line": "⟨110⟩", "glide_plane": "{001}", "form": "5/7 ring (rings as seen along the line)", "defect": "Te in place of Si", "series": ["Substitutes for Si, and its vacancy, at the Lomer edge dislocation in Si, by defect", "Te in place of Si at the dislocations of Si, by dislocation", "Substitutional Te at the Lomer edge dislocation in diamond-cubic elements, by host"], "definition": "The defect's energy in the perfect crystal less that at its best place found at the core, each over the same cell without it, so that a positive value means attraction. The defect is defined by the atoms added and removed, and may take any shape. The main value has the Fermi level at the middle of each method's own gap, and on each side the charge that HSE06 makes stable there, among those found. The cores' own bands keep their filling.", "cell": "A periodic cell of 560 atoms, 15.4 Å long along the line, has two straight dislocations of opposite sign. Each lies 19 Å from the nearest other, and the cell was strained to cancel its mean stress, except along the line. One dislocation takes the defect.", "method": "Plane-wave PAW DFT in our DFT code, at 0 K, with no vibrations or spin–orbit coupling. Every run has a cutoff of 330 eV (the middle of its fade, and below the program's default for many elements) and Gaussian smearing of 0.01 eV. r²SCAN relaxed the structures, at its own lattice. The values in HSE06 and a dielectric-dependent r²SCAN hybrid (8.5% exact exchange, which is 1/ε∞ in r²SCAN) are single points on those. Each supercell's energy follows our DFT code's search for lower electronic states, magnetic ones included. The reference is a perfect supercell of 576 atoms with the same length along the line. Forces are under 0.02 eV/Å, at the k-point (¼, ¼, ¼). Charged cells have Kumagai and Oba's correction, with r²SCAN's static permittivity (a mean of 11.7), and the two cells are aligned by the potential at the atoms farthest from the cores. A charge counts only where our own test finds its carriers bound to the defect, and not spread through the cell or along a core. A carrier that only a hybrid's own relaxation would trap is missed.", "search": "At the core the learned potential PET-MAD made 65 relaxations, from unlike sites and from random leaps. At each charge of the main search another learned potential relaxed 45 starts. DFT relaxed 10 structures: the lowest of those and some sites picked for their strain or bonding, and at other charges its own lowest. The perfect crystal was searched likewise, with 6 in DFT.", "known_errors": "This kind of calculation missed its small check against measurements. In Si, r²SCAN binds neutral O 44% and neutral B 90% more strongly than measured, and neutral Au 53% more weakly, though measurements average over sites. A weaker check of sites, mostly against images of nitride alloys, passed with 9 of 10: in eight cases in GaN, AlN and diamond (four from one experiment) r²SCAN puts the solute on the observed side of the core, as its size alone would, and in GaN it picks the dislocation that gathers more Al, but not the one that gathers more Mg. Binding energies in other hosts, and the charge levels, are unchecked. In 15 repeats, a cell with 1.8 times the atoms changed r²SCAN's binding by 0.025 eV (3%) on average, and by up to 0.08 eV (20%) for a charged dopant in GaAs. In 5, a longer line changed it by 0.016 eV (1%) on average. In 29 random cases, two searches from different seeds, one twice as wide and neither with exchanges of atoms, gave main values within 0.05 eV in 25. For a vacancy and an interstitial in SiC they differed by 0.6 and 0.7 eV (19 and 66%). In 6 cases the energy at some charge differed by over 0.1 eV, so the other charges and the levels are less sure. On 67 bindings in 14 semiconductors, r²SCAN in VASP differed by 0.024 eV (2%) on average, and at most by 0.18 eV (43%), for Cu in InP. That leaves out five in which VASP ended in another spin state, and those in which it gave no value. In 58 tests of r²SCAN, PBEsol and RPBE on small cells, these settings gave forces within 0.5% of those at 600 eV with the default cores.", "doubts": ["Some of these results are doubtful; see the notes after them."], "charge": {"at_the_core": 1, "in_the_perfect_crystal": 2}, "binding_energy_eV": {"r²SCAN": 1.06, "HSE06": 0.88, "dielectric-dependent r²SCAN hybrid": 1.04}, "agreement": "All find attraction. They span 0.18 eV, or 18% of their mean size.", "by_charge": {"+2": {"r²SCAN at the core": "4 Si at 2.62–3.09 Å, 0.0 μB, and metastable, as freeing carriers to a band gains 0.20 eV", "r²SCAN in the perfect crystal": "4 Si at 2.63 Å, 0.0 μB"}, "+1": {"r²SCAN at the core": "4 Si at 2.67–3.00 Å, 1.0 μB", "r²SCAN in the perfect crystal": "4 Si at 2.65–2.66 Å, 1.0 μB", "binding_eV": {"r²SCAN": 1.1, "HSE06": 1.07}}, "0": {"r²SCAN at the core": "4 Si at 2.68–2.96 Å, 0.0 μB", "r²SCAN in the perfect crystal": "4 Si at 2.67 Å, 0.0 μB", "binding_eV": {"r²SCAN": 1.41, "HSE06": 1.45}}, "−2": {"r²SCAN at the core": "leaves electrons in a band", "r²SCAN in the perfect crystal": "leaves electrons in a band"}}, "charge_levels": {"about": "Transitions between the charges that count, in eV above the perfect crystal's valence edge, so with no shallow, hydrogen-like ones. HSE06 has only the charges that r²SCAN makes stable in or near its gap, at the core or in the crystal. The core's are given only within the window in which the clean core stays neutral, as judged by the clean array's bands and by opening a bond to trap two carriers.", "r²SCAN": {"crystal's_gap": 0.77, "in_the_perfect_crystal": {"+2/+1": 0.42, "+1/0": 0.67}, "window": [0.21, 0.54], "at_the_core": {"+1/0": 0.36}, "binding_eV_with_the_Fermi_level_at_the_window's_ends": [0.89, 1.28]}, "HSE06": {"crystal's_gap": 1.15, "in_the_perfect_crystal": {"+2/+1": 0.76, "+1/0": 1.03}, "window": [0.23, 0.93], "at_the_core": {"+1/0": 0.65}, "binding_eV_with_the_Fermi_level_at_the_window's_ends": [0.54, 1.35]}}, "by_place": {"about": "r²SCAN's binding at each unlike place that it relaxed, with the charge 0 there and in the perfect crystal. It leaves out 2 where the defect didn't hold that charge or the other dislocation changed, which may be lower. ", "columns": ["x from the core's middle (Å)", "y", "the clean site's volume (% over the crystal's)", "nearest atoms", "binding (eV)"], "rows": [[0.0, -3.0, 20.7, "4 Si at 2.68–2.96 Å", 1.41], [0.0, -4.5, 9.2, "4 Si at 2.73–2.81 Å", 0.81], [-9.6, -7.5, -0.1, "4 Si at 2.58–2.69 Å", 0.41, "between the dislocations"]]}, "structures_in_r²SCAN": {"about": "Of the main states. Atoms are given in Å from the guest, with z along the line, and at the core y normal to {001}. The crystal's nearest neighbours are 2.36 Å apart. A Löwdin charge depends on its basis, and suits only a comparison of the two places.", "clean_core": {"period_ang": 3.85, "in_7.70_ang_of_line": {"rings_of_3_4_5_or_7_atoms": {"5": 4, "7": 4}, "atoms_without_their_four_usual_neighbours": {}}, "shortest_and_longest_bonds_ang": {"Si–Si": [2.27, 2.56]}, "least_and_greatest_bond_angle_deg": [96, 129]}, "at_the_core": {"ang_from_the_core's_middle": 3.0, "side": "away from the extra half-plane (stretched)", "clean_site's_Voronoi_volume_percent_over_the_crystal's": 20.7, "clean_site's_neighbours": {"Si": 4}, "electron's_potential_energy_at_the_clean_site_over_the_far_atoms'_eV": -0.7, "nearest_atoms": "4 Si at 2.67–3.00 Å", "ang_off_its_site": 0.12, "host_atoms_that_moved_over_0.3_bonds": 0, "Lowdin_charge_e": 0.25, "moment_added_to_the_cell_muB": 1.0, "guest's_Hirshfeld_moment_muB": 0.05, "charge_correction_eV": 0.06, "atoms": ["Te 0.00 0.00 0.00", "Si -0.02 -1.69 2.07", "Si -0.02 -1.69 -2.07", "Si 2.64 1.23 0.00", "Si -2.73 1.25 0.00", "Si -0.03 -0.08 -3.87", "Si -0.03 -0.08 3.87", "Si 1.98 -3.06 -1.93", "Si 1.98 -3.06 1.93", "Si -2.04 -3.06 1.93", "Si -2.04 -3.06 -1.93", "Si 2.70 2.51 -1.97", "Si 2.71 2.51 1.97", "Si -2.78 2.51 -1.97", "Si -2.78 2.51 1.97"]}, "in_the_perfect_crystal": {"nearest_atoms": "4 Si at 2.63 Å", "ang_off_its_site": 0.0, "host_atoms_that_moved_over_0.3_bonds": 0, "Lowdin_charge_e": 0.43, "moment_added_to_the_cell_muB": 0.0, "charge_correction_eV": 0.26, "atoms": ["Te 0.00 0.00 0.00", "Si 1.24 -0.88 2.14", "Si 1.24 -0.88 -2.14", "Si 0.00 2.63 0.00", "Si -2.48 -0.88 0.00", "Si -0.03 0.02 -3.91", "Si -0.03 0.02 3.91", "Si 3.40 0.02 -1.93", "Si 3.40 0.02 1.93", "Si 2.28 3.18 0.00", "Si -3.38 0.02 1.97", "Si -3.38 0.02 -1.97", "Si -1.14 3.18 -1.97", "Si -1.14 3.18 1.97", "Si 1.12 -3.21 1.93", "Si 1.12 -3.21 -1.93", "Si -2.24 -3.21 0.00"]}}, "notes_on_the_results": {"doubts": ["So whatever happens over about 5 Å from a core may owe more to the cell than to a lone dislocation."]}, "run_times": ["r²SCAN relaxation of the host alone in the dipole's cell, with a search for lower electronic states, in our DFT code (560 atoms): 302 s on 32 vCPUs (AMD EPYC).", "a search of a defect's sites and shapes, with the learned potential PET-MAD, 2 runs (560 to 576 atoms): 151 to 270 s each on 16 vCPUs (AMD EPYC, Intel Xeon).", "r²SCAN relaxation of the defect in the dipole's cell, with a search for lower electronic states, in our DFT code, 10 runs (560 atoms): 731 to 4,184 s each on 32 vCPUs (AMD EPYC, Intel Xeon).", "relaxations with a learned potential, and not DFT, 8 runs (560 to 576 atoms): 3 to 6 s each on one shared H100.", "HSE06 single point of the defect in the dipole's cell, with a search for lower electronic states, in our DFT code (560 atoms): 46 s on one H200.", "HSE06 single point of the host alone in the dipole's cell, with a search for lower electronic states, in our DFT code (560 atoms): 49 s on one H100.", "HSE06 single point of the defect in the dipole's cell, with a search for lower electronic states, in our DFT code, 2 runs (560 atoms): 50 to 53 s each on one H100.", "r²SCAN relaxation of carriers that the clean core traps, in the dipole's cell, with a search for lower electronic states, in our DFT code, 2 runs (560 atoms): 529 to 591 s each on 32 vCPUs (AMD EPYC).", "dielectric-dependent r²SCAN hybrid single point of the defect in the dipole's cell, with a search for lower electronic states, in our DFT code (560 atoms): 68 s on one H100.", "dielectric-dependent r²SCAN hybrid single point of the host alone in the dipole's cell, with a search for lower electronic states, in our DFT code (560 atoms): 56 s on one H200.", "r²SCAN relaxation of the host alone in the perfect supercell, with a search for lower electronic states, in our DFT code (576 atoms): 321 s on 32 vCPUs (AMD EPYC).", "r²SCAN relaxation of the defect in the perfect supercell, with a search for lower electronic states, in our DFT code, 6 runs (576 atoms): 379 to 2,189 s each on 32 vCPUs (AMD EPYC).", "HSE06 single point of the defect in the perfect supercell, with a search for lower electronic states, in our DFT code, 3 runs (576 atoms): 44 to 50 s each on one H200.", "HSE06 single point of the host alone in the perfect supercell, with a search for lower electronic states, in our DFT code (576 atoms): 47 s on one H100.", "dielectric-dependent r²SCAN hybrid single point of the defect in the perfect supercell, with a search for lower electronic states, in our DFT code (576 atoms): 62 s on one H200.", "dielectric-dependent r²SCAN hybrid single point of the host alone in the perfect supercell, with a search for lower electronic states, in our DFT code (576 atoms): 56 s on one H200."]}